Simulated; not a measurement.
{"formula": "Li2Pt3B", "space_group": "P4_332", "property": "relaxed structure and ground state", "method": {"name": "vdW-DF-cx", "program": "VASP 6.6.1", "in_general": "The crystal is relaxed with density functional theory in VASP, a plane-wave PAW code, using vdW-DF-cx, a nonlocal van der Waals functional, with spin. DFT starts from a learned potential's guess (PET-MAD or PET-OMat) where that lies near the starting structure, and from the starting structure too where the guess goes far. A few collinear magnetic orders are tried wherever a moment survives, and the relaxation keeps the starting symmetry unless such an order lowers it. All this is at 0 K, for perfectly ordered crystals, without zero-point energy, spin–orbit coupling or a Hubbard U. VASP gives the energies, forces and stresses, and our own optimiser moves the atoms and the cell, with the stress corrected for the finite cutoff."}, "values": {"volume_Å3_per_atom": 13.01, "density_g_per_cm3": 12.98, "formation_energy_eV_per_atom": -0.522, "band_gap_eV": 0.0, "magnetic_order": "none"}, "structure": {"cell": {"a": 6.784}, "sites": [["Li", "8c", 0.4465, 0.4465, 0.4465], ["Pt", "12d", 0.125, 0.6889, 0.5611], ["B", "4a", 0.125, 0.125, 0.125]], "relaxed_in": "vdW-DF-cx", "starting_structure": "a measured one from the Crystallography Open Database", "before_relaxation": {"space_group": "P4_332", "cell": {"a": 6.755}, "sites": [["Li", "8c", 0.457, 0.457, 0.457], ["Pt", "12d", 0.125, 0.6921, 0.5579], ["B", "4a", 0.125, 0.125, 0.125]]}}, "measured": ["Measured at an unlisted temperature: a = 6.755 Å (Eibenstein and Jung, Journal of Solid State Chemistry, 1997; COD 1511225). The relaxed volume is 1.3% larger. In the measured cell, the relaxed fractional coordinates put every atom within 0.13 Å of its measured place. One Pt atom's 2 nearest Li in the measured crystal lie at a mean of 2.63 Å, and in the relaxed one the same atoms lie at a mean of 2.75 Å. Either the calculation or the measurement may be at fault, since published coordinates are often much less sure than the cell."], "notes_on_the_results": {"notes": ["Relaxed Li₂Pt₃B: space group P4_332, 24 atoms in the primitive cell, 13.01 Å³ per atom, 12.98 g/cm³", "Neighbours: Li has 3 Li at 2.59 Å and 9 Pt (3 at 2.75, 3 at 2.81 and 3 at 2.84 Å). Pt has 2 B at 2.16 Å (148° apart), 6 Li (2 at 2.75, 2 at 2.81 and 2 at 2.84 Å) and 4 Pt at 2.76 Å. B has 6 Pt at 2.16 Å.", "Formation energy: −0.522 eV per atom, from bcc Li (space group Im-3m), fcc Pt (space group Fm-3m) and α-rhombohedral B (space group R-3m).", "Magnetism: no moments. No lower state came from starting with parallel spins.", "Band gap (vdW-DF-cx): none, so it is a metal. The density of states at the Fermi level, averaged over about 0.1 eV, is 0.36 per eV per atom."]}, "run_times": {"this_calculation": ["VASP, vdW-DF-cx single point, 4 runs (24 atoms): from 46 s (3×3×3 k-mesh, spin-polarised, light settings) to 96 s (256 k-points) on 32 vCPUs (AMD EPYC), summing to 4.6 min.", "The learned potential PET-OMat, finite-difference Hessian to precondition DFT's relaxation, 2 runs (24 atoms): 10 to 11 s each on 4 vCPUs (AMD EPYC).", "VASP, vdW-DF-cx relaxation, 2 runs (24 atoms, 3 steps): 2.1 min (54 k-points) and 4.2 min (256 k-points) on 32 vCPUs (AMD EPYC).", "VASP, vdW-DF-cx single point with band energies (24 atoms, 128 k-points, bands at 36 k-points): 1.8 min on 32 vCPUs (AMD EPYC).", "Together these used 6.8 vCPU-hours."]}}